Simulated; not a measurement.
{"formula": "La4ScMg", "space_group": "P4/mmm", "property": "orbital make-up of the electronic states", "method": {"name": "r²SCAN, with Löwdin's projections of the states", "program": "our DFT code", "known_error": "In our tests on 61 crystals, our DFT code and VASP agreed within 0.05 eV on a centre and 1 point on a share nine times in ten, but another choice of orbitals often changes a share by 10 to 60% of itself, and typically moves a centre by 0.1 eV, or by 0.3 for an early metal's d and 0.7 for a metal's p."}, "notes": ["Our DFT code projects the states on free atoms' orbitals, made orthogonal by Löwdin's method, and our own script averages over energy, so counts and shares are approximate.", "A shell's centre is the mean energy of the middle 80% of its filled states, over all its element's atoms, and its marks are the means around their 10% and 90% points. Its count includes its share of the bonds, so a formally empty shell has one too.", "Energies are from the Fermi level, and states are counted down to −12 eV, or −17 for La 5d and Sc 3d. A shell may have gaps between its marks, so its centre is a mean and needn't be a level. Weight in a distant band can pull a mark far out, and the centre too.", "Densities of states are of both spins, and are converged to about 5%, except beside narrow peaks and in dips. Those at the Fermi level are averaged over about 0.1 eV, so beside a steep edge they take in its tail.", "The rest of the states lies in shells that aren't named, such as most elements' outer s, or in no orbital, as between the atoms. Most metals' empty p shells aren't projected on, so their neighbours' counts and shares take in part of that weight.", "The d shells of La and Sc are wide enough to take in part of the neighbours' states, so their weight in the filled states and at the Fermi level can be too high.", "The f shell of La is empty in the free atom, so its count is mixed in from other states, and its weight in the filled states and at the Fermi level depends much on the projection.", "The remaining notes are on the crystal's structure and ground state.", "r²SCAN can give a metal moments that are too large, or that the real one lacks, and can choose the wrong order."], "structure": {"cell": {"a": 3.737, "c": 14.409}, "sites": [["La", "2g", 0, 0, 0.3438], ["La", "2h", 0.5, 0.5, 0.1644], ["Sc", "1a", 0, 0, 0], ["Mg", "1d", 0.5, 0.5, 0.5]], "relaxed_in": "r²SCAN", "starting_structure": "a calculated one from the Alexandria database"}, "values": {"filled_shells": {"La 5d": {"electrons_per_atom": 2.5, "centre_eV": -0.97, "lower_mark_eV": -2.2, "upper_mark_eV": -0.2}, "La 4f": {"electrons_per_atom": 0.1, "centre_eV": -0.62, "lower_mark_eV": -1.4, "upper_mark_eV": -0.1}, "Sc 3d": {"electrons_per_atom": 1.6, "centre_eV": -0.73, "lower_mark_eV": -1.6, "upper_mark_eV": -0.2}}, "states_at_the_fermi_level_per_eV_per_atom": 0.92, "mean_states_per_eV_per_atom_in_ranges_from_the_fermi_level": {"−1.5 to 0 eV": 1.32, "−0.3 to 0 eV": 1.05, "0 to 0.3 eV": 1.06, "0 to 1.5 eV": 1.54}, "shares_at_the_fermi_level_percent": {"La 5d": 63, "Sc 3d": 16, "La 4f": 7, "the rest": 14}, "states_at_the_fermi_level_per_eV_per_atom_of_its_element": {"La 5d": 0.87, "La 4f": 0.095, "Sc 3d": 0.91}}, "ground_state": {"method": "r²SCAN", "program": "our DFT code", "energy_above_hull_meV_per_atom": 52, "magnetic_order": "ferromagnetic"}, "notes_on_the_results": {"notes": ["Within 1.5 eV of the Fermi level the density of states, per eV and atom and averaged over about 0.1 eV, is highest (2.36) at the upper end of that range. Within 1.5 eV of the Fermi level it is lowest (0.92) at the Fermi level."]}, "run_times": {"this_property": ["Our DFT code, r²SCAN single point with density of states, 2 runs (6 atoms, 300 k-points, 1,620-point k-mesh for the density of states, spin-polarised): 33 to 40 s each on 16 vCPUs (AMD EPYC)."]}}